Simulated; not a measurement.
{"formula": "RuPSe", "space_group": "P2_1/c", "property": "Seebeck coefficient against doping and temperature", "of": {"carriers": "electrons"}, "method": {"name": "Boltzmann equation at a constant relaxation time, on r²SCAN's bands with spin–orbit coupling", "program": "The DFT code and BoltzTraP2 26.3.1", "known_error": "In our tests on 18 doped crystals with gaps under 1 eV in r²SCAN, it missed 76 measured coefficients by 24 μV/K in the median, and nine in ten by under 100."}, "notes": ["BoltzTraP2 interpolated the bands from 429 k-points that symmetry leaves distinct, and misses further points near the edges by about 1 meV.", "The undoped values hang on the gap, and the coefficient above all on the assumption that electrons and holes have the same relaxation time. At 300 K they hold only for a perfect crystal, since a real one's defects can outnumber so few carriers.", "Each mass is that of one parabolic band with as many electrons and the same conductivity or Seebeck coefficient. Those are of the electrons alone, and count the undoped crystal's own among them.", "The values without an axis are for grains of all orientations side by side. In so low a symmetry the axes are the conductivity's principal ones, which are found anew at each doping and temperature.", "While one sign of carrier conducts, the coefficient depends on how the relaxation time changes with energy, and not on its length. The second set of values has scattering in proportion to the density of states, which in doped crystals missed measurements by more, nearly always falling short, and sometimes had the wrong sign.", "Doping only moves the Fermi level in the static crystal's bands, which is crude at 10²¹ per cm³. Phonon drag and polarons are left out, and whether the crystal can be so doped or so heated isn't calculated."], "caution": "Some of these results are doubtful; see the notes after them.", "structure": {"cell": {"a": 5.937, "b": 5.948, "c": 6.016, "beta": 112.01}, "sites": [["Ru", "4e", 0.2355, 0.0098, 0.2102], ["P", "4e", 0.3553, 0.1282, 0.6203], ["Se", "4e", 0.1657, 0.6234, 0.308]], "relaxed_in": "r²SCAN", "starting_structure": "a calculated one from the Materials Project"}, "values": {"net_doping_per_cm3": [1e+18, 1e+19, 1e+20, 1e+21], "seebeck_coefficient_microvolt_per_K": {"300 K": [-554, -365, -178, -55], "600 K": [66, -251, -263, -114], "900 K": [78, 24, -250, -163]}, "seebeck_coefficient_with_scattering_by_density_of_states_microvolt_per_K": {"300 K": [-490, -316, -135, -18], "600 K": [226, -35, -199, -44], "900 K": [175, 154, -98, -81]}, "seebeck_coefficient_by_axis_microvolt_per_K": {"best conducting": {"300 K": [-552, -359, -171, -51], "600 K": [112, -288, -254, -112], "900 K": [95, 35, -261, -169]}, "second": {"300 K": [-557, -384, -195, -54], "600 K": [-97, -169, -282, -113], "900 K": [-26, -57, -229, -148]}, "third": {"300 K": [-559, -375, -189, -70], "600 K": [116, -223, -281, -123], "900 K": [140, 87, -237, -161]}}, "conductivity_over_relaxation_time_1e18_per_ohm_m_s": {"300 K": [0.022, 0.22, 2.1, 17], "600 K": [0.23, 0.28, 1.9, 16], "900 K": [1.2, 1.2, 1.9, 15]}, "conductivity_over_relaxation_time_by_axis_1e18_per_ohm_m_s": {"best conducting": {"300 K": [0.047, 0.47, 4.4, 33], "600 K": [0.42, 0.52, 3.8, 30], "900 K": [2.2, 2.1, 3.6, 27]}, "second": {"300 K": [0.011, 0.11, 1.1, 11], "600 K": [0.15, 0.2, 1.2, 10], "900 K": [0.75, 0.77, 1.3, 9.4]}, "third": {"300 K": [0.0081, 0.08, 0.8, 8.5], "600 K": [0.11, 0.12, 0.81, 7.9], "900 K": [0.63, 0.6, 0.89, 7.0]}}, "undoped_seebeck_coefficient_microvolt_per_K": {"300 K": 198, "600 K": 111, "900 K": 83}, "undoped_seebeck_coefficient_with_scattering_by_density_of_states_microvolt_per_K": {"300 K": 447, "600 K": 247, "900 K": 176}, "undoped_seebeck_coefficient_by_axis_microvolt_per_K": {"best conducting": {"300 K": 290, "600 K": 166, "900 K": 101}, "second": {"300 K": -160, "600 K": -83, "900 K": -22}, "third": {"300 K": 327, "600 K": 159, "900 K": 146}}, "undoped_conductivity_over_relaxation_time_1e18_per_ohm_m_s": {"300 K": 0.0035, "600 K": 0.23, "900 K": 1.2}, "undoped_conductivity_over_relaxation_time_by_axis_1e18_per_ohm_m_s": {"best conducting": {"300 K": 0.0064, "600 K": 0.44, "900 K": 2.3}, "second": {"300 K": 0.0023, "600 K": 0.15, "900 K": 0.75}, "third": {"300 K": 0.0017, "600 K": 0.11, "900 K": 0.64}}, "undoped_carriers_of_each_sign_per_cm3": {"300 K": 5.3e+16, "600 K": 4.1e+18, "900 K": 2.5e+19}, "fermi_level_above_the_conduction_band_bottom_eV": {"300 K": [-0.11, -0.05, 0.03, 0.19], "600 K": [-0.19, -0.14, -0.02, 0.16], "900 K": [-0.21, -0.19, -0.09, 0.13]}, "conductivity_mass_in_electron_masses": {"300 K": [1.3, 1.3, 1.3, 1.6], "600 K": [1.4, 1.4, 1.5, 1.7], "900 K": [1.7, 1.7, 1.7, 1.9]}, "seebeck_mass_in_electron_masses": {"300 K": [1.7, 1.7, 1.7, 1.8], "600 K": [1.8, 1.8, 1.8, 2.1], "900 K": [2.0, 2.0, 2.0, 2.3]}, "highest_power_factor_over_relaxation_time_1e10_W_per_m_K2_s": {"300 K": 6.9, "600 K": 21, "900 K": 39}, "doping_at_that_power_factor_per_cm3": {"300 K": 2e+20, "600 K": 1e+21, "900 K": 1e+21}, "seebeck_coefficient_at_that_power_factor_microvolt_per_K": {"300 K": -142, "600 K": -114, "900 K": -163}, "gap_of_these_bands_eV": 0.34}, "ground_state": {"method": "r²SCAN", "program": "dft", "energy_above_hull_meV_per_atom": 157, "magnetic_order": "none"}, "notes_on_the_results": {"notes": ["The undoped crystal's own electrons and holes change the coefficient by 10 μV/K or more up to 10¹⁹ per cm³ at 600 K and up to 10²⁰ at 900 K, and the second set's often at heavier doping and lower temperature too. Those values, of which some even have their sign reversed, hang on the gap, and on giving electrons and holes the same relaxation time. r²SCAN usually makes a gap too narrow. HSE06 gives these bands a gap of 0.81 eV.", "The bands have a gap of 0.34 eV, against a gap of 0.33 eV without spin–orbit coupling.", "Within 0.3 eV of their bottom, the conduction bands have minima at Γ (one valley).", "The highest power factor is sought among the dopings of 10¹⁷ to 10²¹ per cm³ that give the coefficient the carriers' own sign, and leave the Fermi level within 0.5 eV of the gap. At 600 and 900 K it is still rising at one of those limits.", "The remaining notes are on the crystal's structure and ground state.", "The crystal lies 157 meV per atom above another structure of this formula, one from our own calculations in space group P2_1/c too but with its atoms arranged differently.", "In r²SCAN, a gap as narrow as this crystal's is often half the real one, or less."]}, "run_times": {"this_property": ["r²SCAN+SOC single point with band energies, 4 runs (12 atoms, 96 k-points): from 35 s (bands at 115 k-points) to 50 s (bands at 145 k-points) on 16 vCPUs (AMD EPYC), summing to 2.8 min.", "BoltzTraP2, band interpolation and Boltzmann transport (12 atoms, 10 bands, 429 irreducible k-points): 5 s on 4 vCPUs (AMD EPYC).", "BoltzTraP2, band interpolation and search for valleys (12 atoms, 10 bands, 429 irreducible k-points): 4 s on 4 vCPUs (AMD EPYC).", "Together these used 46 vCPU-minutes."]}}